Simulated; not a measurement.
{"formula": "Cu2TiV3(PO4)6", "space_group": "P1", "property": "magnetic moments under pressure", "method": {"name": "r²SCAN+U (U = 1.4 eV on Ti and 1 eV on V), from cells of slightly less and more volume with the shape and atoms relaxed, at 0 K", "program": "dft", "known_error": "In our tests of r²SCAN on three strongly magnetic metals, the net moment's fall with pressure was within 12% of the measured one in two of them, but three times too small in YFe₂, and in 29 crystals whose d ln m/d ln V was 1 or more, another meta-GGA found no magnetic order in half, and typically differed by a factor of two in the rest."}, "notes": ["The remaining notes are on the crystal's structure and ground state.", "r²SCAN binds monovalent Cu in oxides too weakly against divalent Cu and the metal, by about 0.1 eV for each Cu atom in our test against measurement. So it makes Cu₂O unstable against CuO and Cu, though the real one is stable.", "r²SCAN+U can choose the wrong magnetic order, or give one to a crystal that really has none.", "With a U, an order of the d orbitals can distort a crystal far more than it really does."], "caution": "Some of these results are doubtful; see the notes after them.", "values": {"log_moment_slope_with_log_volume": null, "hydrostatic_bulk_modulus_GPa": null}, "structure": {"cell": {"a": 8.405, "b": 8.423, "c": 8.529, "alpha": 119.35, "beta": 90.63, "gamma": 119.42}, "sites": [["Cu", "1a", 0, 0, 0], ["Cu", "1a", 0.4938, 0.9923, 0.4972], ["Ti", "1a", 0.3605, 0.2882, 0.6526], ["V", "1a", 0.1416, 0.7189, 0.8659], ["V", "1a", 0.6438, 0.7188, 0.3664], ["V", "1a", 0.8584, 0.2843, 0.1514], ["P", "1a", 0.0461, 0.7895, 0.544], ["P", "1a", 0.2475, 0.4946, 0.047], ["P", "1a", 0.4602, 0.2092, 0.2568], ["P", "1a", 0.5433, 0.7956, 0.7583], ["P", "1a", 0.7551, 0.5101, 0.9728], ["P", "1a", 0.9539, 0.2137, 0.4713], ["O", "1a", 0.006, 0.5681, 0.3841], ["O", "1a", 0.0643, 0.8215, 0.7381], ["O", "1a", 0.0814, 0.3125, 0.0619], ["O", "1a", 0.1189, 0.194, 0.5134], ["O", "1a", 0.1883, 0.6184, 0.0089], ["O", "1a", 0.244, 0.97, 0.5593], ["O", "1a", 0.2651, 0.0303, 0.0929], ["O", "1a", 0.3068, 0.3724, 0.884], ["O", "1a", 0.3823, 0.8167, 0.8192], ["O", "1a", 0.411, 0.6661, 0.2393], ["O", "1a", 0.4477, 0.1788, 0.4221], ["O", "1a", 0.4998, 0.5697, 0.6964], ["O", "1a", 0.5023, 0.4322, 0.3207], ["O", "1a", 0.5602, 0.8246, 0.5933], ["O", "1a", 0.5898, 0.3345, 0.7803], ["O", "1a", 0.6219, 0.1854, 0.1936], ["O", "1a", 0.6938, 0.6304, 0.131], ["O", "1a", 0.7382, 0.9717, 0.9238], ["O", "1a", 0.7573, 0.0284, 0.4509], ["O", "1a", 0.8173, 0.3858, 0.0105], ["O", "1a", 0.8872, 0.8162, 0.5064], ["O", "1a", 0.9195, 0.6887, 0.9538], ["O", "1a", 0.9397, 0.1856, 0.2784], ["O", "1a", 0.9918, 0.4319, 0.6311]], "relaxed_in": "r²SCAN+U (U = 1.4 eV on Ti and 1 eV on V)", "starting_structure": "a calculated one from the Materials Project"}, "ground_state": {"method": "r²SCAN+U", "program": "dft", "energy_above_hull_meV_per_atom": 26, "magnetic_order": "ferrimagnetic"}, "notes_on_the_results": {"notes": ["Under pressure the cell's shape doesn't follow smoothly, so the numbers that follow may be far off, and don't count as results. With 2% less and more volume (steps of 0.02 in ln V), and the shape and atoms relaxed, in the same magnetic order, the pressure changes by +2.87 and −2.55 GPa, which is a bulk modulus of 135 GPa. Each 1% of volume changes a by 0.44%, b by 0.38% and c by 0.25%, and the angles too. The integral of the spin density's size, which is 0.16 μB per atom, changes by +1.19% when squeezed and by −1.27% when stretched, so d ln m/d ln V is −0.62. The net moment doesn't change.", "Its elastic constants didn't settle whether the structure is mechanically stable, and these results are for it with its symmetry kept.", "The remaining notes are on the crystal's structure and ground state.", "The crystal's relaxation began in space group R3 with 36 atoms in the primitive cell, and didn't keep that symmetry.", "The crystal comes out as a metal with its U, which suits insulators: a U favours moments, and an order of charges or orbitals that would open a gap can be missed."]}, "run_times": {"this_property": ["r²SCAN+U relaxation in a fixed cell, 11 runs (36 atoms, 6×6×6 k-mesh, spin-polarised): from 5.1 min (1 step) to 24 min (6 steps) on 16 vCPUs (AMD EPYC), summing to 2.6 h."]}}